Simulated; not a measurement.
{"formula": "YSc2GaO", "space_group": "P4/mmm", "property": "electric field gradients and quadrupole couplings", "method": {"name": "r²SCAN", "program": "dft", "known_error": "In our tests on 74 crystals, 83 quadrupole couplings of various elements lay typically 10% from the measured ones, and within 25% four times in five, though small ones can be far off."}, "notes": ["The gradients are for atoms at rest. Vzz is the tensor's principal value of largest size. A coupling is the size of eQVzz/h, for the isotope's tabulated quadrupole moment Q (Stone, IAEA, INDC(NDS)-0833, 2021)."], "caution": "Some of these results are doubtful; see the notes after them.", "structure": {"cell": {"a": 4.377, "c": 4.65}, "sites": [["Y", "1a", 0, 0, 0], ["Sc", "2e", 0, 0.5, 0.5], ["Ga", "1c", 0.5, 0.5, 0], ["O", "1b", 0, 0, 0.5]], "relaxed_in": "r²SCAN", "starting_structure": "a calculated one from the Alexandria database"}, "values": {"sites": {"Y": {"Vzz_1e21_V_per_m2": -2.36, "asymmetry": 0.0}, "Sc": {"Vzz_1e21_V_per_m2": -3.64, "asymmetry": 0.06, "isotope": "45Sc", "quadrupole_coupling_size_MHz": 19.3, "highest_NQR_line_MHz": 4.14}, "Ga": {"Vzz_1e21_V_per_m2": 2.54, "asymmetry": 0.0, "Vzz_axis": "along c", "isotope": "69Ga", "quadrupole_coupling_size_MHz": 10.5, "highest_NQR_line_MHz": 5.24}, "O": {"Vzz_1e21_V_per_m2": -0.61, "asymmetry": 0.0, "isotope": "17O", "quadrupole_coupling_size_MHz": 0.38, "highest_NQR_line_MHz": 0.114}}}, "ground_state": {"method": "r²SCAN", "program": "dft", "energy_above_hull_meV_per_atom": 88, "magnetic_order": "none"}, "notes_on_the_results": {"notes": ["By Löwdin's projections, Ga's p orbital along the axis of Vzz holds 0.94 electrons, and the two across it 0.94 each on average. These counts move charge from anions to cations, so they compare only between sites with like neighbours, and to about 0.03 electron. In our tests an imbalance of under 0.2 electron followed the gradient poorly.", "At Y, Sc and O, a coarser mesh of k-points may change the gradient by up to a quarter, or by 0.04 × 10²¹ V/m² where it is small."]}, "run_times": {"this_property": ["r²SCAN single point with electric field gradients, 2 runs (5 atoms): 16 s (2,178 k-points) and 27 s (4,394 k-points) on 4 vCPUs (AMD EPYC).", "r²SCAN single point (5 atoms, 972 k-points): 11 s on 4 vCPUs (AMD EPYC).", "Together these used 3.6 vCPU-minutes."]}}